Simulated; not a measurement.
{"material": "amorphous Al₀.₅Ho₀.₅O₁.₂₉N₀.₁₄ on 4H-SiC", "family": "amorphous insulators on GaN and silicon carbide", "design": {"channel": "4H-SiC", "host": "Ho", "guest": "Al", "share": 0.5, "nitrogen": 0.1}, "what": "one periodic stack of amorphous Al₀.₅Ho₀.₅O₁.₂₉N₀.₁₄ and 4H-SiC(0001), with two interfaces", "formula": "Al22Ho22C120H24N8O66Si120", "method": "Quenched from the melt with the learned potential PET-MAD, and partly relaxed in r²SCAN (our DFT code) with the channel's inner planes held. The barriers use this stack's line-up, HSE06 edges for the channel, and dielectric-dependent PBE0 edges for the vibrating glass. The channel is two mirrored halves, whose backs are capped with hydrogen and face each other across a gap.", "check_against_measurements": {"summary": "Barriers for holes were compared with 18 photoemission values from three groups, mostly of simple oxides on GaN. A change of insulator within one group's values was 0.63 eV off, against 1.03 eV for predicting no change, but among the metal oxides alone it was hardly better than predicting no change. Barriers for electrons failed the same check (1.6 eV off, no better than no change), and oxynitrides, the interface's own dipole and the other properties are unchecked.", "properties": {"barrier for holes": {"bar": "missed, with an error in a change of 0.63 eV, where 0.5 was allowed and predicting no change gives 1.03", "least_change_taken_as_resolved": "0.65 eV"}}, "failed": {"barrier for electrons": "an error in a change of 1.63 eV, against a bar of 0.50 and 1.60 for predicting no change"}}, "known_limit": "Against 12 measured cases on GaN and SiC, ten of this method's conduction edges were within about 0.8 eV, as often high as low. MgO's was about 3 eV too low, and that of an oxide of Al and Ti 1.5 eV too high. So a change in the barrier for electrons between insulators was no better than predicting none. Where our DFT code holds a lanthanide's 4f shell in the core, it uses pslibrary's PAW files with an added f projector. That projector was set by agreement with VASP, so a repeat in VASP isn't wholly independent.", "caveats": ["The learned potential treated Ho as Y. DFT has Ho with its 4f shell in the core, so the edges leave out any 4f levels.", "By our own rule, a cell is partly crystallised if its cations' strongest Bragg peak is over half a perfect crystal's. Glassy ones have 0.15 to 0.4 of it, and some lie between.", "The hybrid's gaps of these glasses can miss those of real films by about 2 eV either way. Silica's is 9.9 eV against a measured 8.9 (Afanas'ev and Stesmans, 2000), and MgO's barriers on GaN are 2.3 eV for holes and 0.1 for electrons, against a measured 1.2 and 2.8 (Supardan and colleagues, 2019)."], "against_photoemission": "This very pair wasn't compared. In the check's Al₂O₃ on 4H-SiC, the insulator's conduction edge over the channel's valence edge is 0.82 eV below one group's measured value, and the barrier for holes is 0.71 eV above one group's measured value. In the check's Al₂Hf₂O₇ on 4H-SiC, the insulator's conduction edge over the channel's valence edge is 0.24 eV below one group's measured value, and the barrier for holes is 1.01 eV above one group's measured value. Nitrogen moves the valence edge, and this design may miss by another amount.", "quench_ps": 13.8, "partly_crystallised": false, "strongest_bragg_peak_of_the_cations": 0.218, "barriers_ev": {"electrons": 1.389, "holes": 0.786}, "r2scan_gap_at_one_k_point_ev": 1.066, "largest_force_left_ev_angstrom": 0.07, "structure_from_learned_potential": {"lattice_angstrom": [[9.228, 5.328, 0.0], [-9.228, 5.328, 0.0], [0.0, 0.0, 45.423]], "sites_fractional": [["Si", 0.0006, 0.5011, 0.603], ["Si", 0.164, 0.8359, 0.6049], ["Si", 0.0014, 0.0076, 0.6025], ["Si", 0.1667, 0.3355, 0.6002], ["Si", 0.3296, 0.6623, 0.6056], ["Si", 0.3318, 0.1665, 0.6027], ["Si", 0.4976, 0.4981, 0.6062], ["Si", 0.668, 0.8339, 0.605], ["Si", 0.4951, 0.0004, 0.6028], ["Si", 0.6666, 0.3322, 0.6031], ["Si", 0.8342, 0.6683, 0.6035], ["Si", 0.8358, 0.1705, 0.6016], ["C", 0.1667, 0.6684, 0.5908], ["C", 0.33, 0.9992, 0.589], ["C", 0.1673, 0.1691, 0.5883], ["C", 0.3354, 0.5018, 0.5897], ["C", 0.4982, 0.8313, 0.5916], ["C", 0.5003, 0.3346, 0.5903], ["C", 0.6652, 0.6658, 0.5913], ["C", 0.8315, 0.0006, 0.5893], ["C", 0.6657, 0.1655, 0.5894], ["C", 0.8346, 0.5018, 0.5896], ["C", 0.9985, 0.8368, 0.5903], ["C", 1.0, 0.3368, 0.5881], ["Si", 0.1669, 0.6671, 0.5484], ["Si", 0.3325, 0.9996, 0.5478], ["Si", 0.1669, 0.1668, 0.5472], ["Si", 0.3345, 0.5008, 0.548], ["Si", 0.4994, 0.8324, 0.5487], ["Si", 0.5, 0.334, 0.5483], ["Si", 0.666, 0.6663, 0.5487], ["Si", 0.8325, 0.9994, 0.5477], ["Si", 0.6662, 0.1663, 0.5477], ["Si", 0.8338, 0.5005, 0.5478], ["Si", 0.9997, 0.8339, 0.5482], ["Si", 0.9998, 0.3343, 0.547], ["C", 0.1667, 0.5, 0.5341], ["C", 0.3333, 0.8333, 0.5341], ["C", 0.1667, 1.0, 0.5341], ["C", 0.3333, 0.3333, 0.5341], ["C", 0.5, 0.6667, 0.5341], ["C", 0.5, 0.1667, 0.5341], ["C", 0.6667, 0.5, 0.5341], ["C", 0.8333, 0.8333, 0.5341], ["C", 0.6667, 1.0, 0.5341], ["C", 0.8333, 0.3333, 0.5341], ["C", 0.0, 0.6667, 0.5341], ["C", 0.0, 0.1667, 0.5341], ["Si", 0.1667, 0.5, 0.4924], ["Si", 0.3333, 0.8333, 0.4924], ["Si", 0.1667, 1.0, 0.4924], ["Si", 0.3333, 0.3333, 0.4924], ["Si", 0.5, 0.6667, 0.4924], ["Si", 0.5, 0.1667, 0.4924], ["Si", 0.6667, 0.5, 0.4924], ["Si", 0.8333, 0.8333, 0.4924], ["Si", 0.6667, 1.0, 0.4924], ["Si", 0.8333, 0.3333, 0.4924], ["Si", 0.0, 0.6667, 0.4924], ["Si", 0.0, 0.1667, 0.4924], ["C", 0.1667, 0.6667, 0.4786], ["C", 0.3333, 0.0, 0.4786], ["C", 0.1667, 0.1667, 0.4786], ["C", 0.3333, 0.5, 0.4786], ["C", 0.5, 0.8333, 0.4786], ["C", 0.5, 0.3333, 0.4786], ["C", 0.6667, 0.6667, 0.4786], ["C", 0.8333, 0.0, 0.4786], ["C", 0.6667, 0.1667, 0.4786], ["C", 0.8333, 0.5, 0.4786], ["C", 0.0, 0.8333, 0.4786], ["C", 0.0, 0.3333, 0.4786], ["Si", 0.1667, 0.6667, 0.437], ["Si", 0.3333, 0.0, 0.437], ["Si", 0.1667, 0.1667, 0.437], ["Si", 0.3333, 0.5, 0.437], ["Si", 0.5, 0.8333, 0.437], ["Si", 0.5, 0.3333, 0.437], ["Si", 0.6667, 0.6667, 0.437], ["Si", 0.8333, 0.0, 0.437], ["Si", 0.6667, 0.1667, 0.437], ["Si", 0.8333, 0.5, 0.437], ["Si", 0.0, 0.8333, 0.437], ["Si", 0.0, 0.3333, 0.437], ["C", 1.0, 0.5, 0.4233], ["C", 0.1667, 0.8333, 0.4233], ["C", 0.0, 0.0, 0.4233], ["C", 0.1667, 0.3333, 0.4233], ["C", 0.3333, 0.6667, 0.4233], ["C", 0.3333, 0.1667, 0.4233], ["C", 0.5, 0.5, 0.4233], ["C", 0.6667, 0.8333, 0.4233], ["C", 0.5, 1.0, 0.4233], ["C", 0.6667, 0.3333, 0.4233], ["C", 0.8333, 0.6667, 0.4233], ["C", 0.8333, 0.1667, 0.4233], ["Si", 1.0, 0.5, 0.3816], ["Si", 0.1667, 0.8333, 0.3816], ["Si", 0.0, 0.0, 0.3816], ["Si", 0.1667, 0.3333, 0.3816], ["Si", 0.3333, 0.6667, 0.3816], ["Si", 0.3333, 0.1667, 0.3816], ["Si", 0.5, 0.5, 0.3816], ["Si", 0.6667, 0.8333, 0.3816], ["Si", 0.5, 1.0, 0.3816], ["Si", 0.6667, 0.3333, 0.3816], ["Si", 0.8333, 0.6667, 0.3816], ["Si", 0.8333, 0.1667, 0.3816], ["C", 0.1667, 0.6667, 0.3677], ["C", 0.3333, 0.0, 0.3677], ["C", 0.1667, 0.1667, 0.3677], ["C", 0.3333, 0.5, 0.3677], ["C", 0.5, 0.8333, 0.3677], ["C", 0.5, 0.3333, 0.3677], ["C", 0.6667, 0.6667, 0.3677], ["C", 0.8333, 0.0, 0.3677], ["C", 0.6667, 0.1667, 0.3677], ["C", 0.8333, 0.5, 0.3677], ["C", 0.0, 0.8333, 0.3677], ["C", 0.0, 0.3333, 0.3677], ["H", 0.1667, 0.6667, 0.3441], ["H", 0.3333, 0.0, 0.3441], ["H", 0.1667, 0.1667, 0.3441], ["H", 0.3333, 0.5, 0.3441], ["H", 0.5, 0.8333, 0.3441], ["H", 0.5, 0.3333, 0.3441], ["H", 0.6667, 0.6667, 0.3441], ["H", 0.8333, 0.0, 0.3441], ["H", 0.6667, 0.1667, 0.3441], ["H", 0.8333, 0.5, 0.3441], ["H", 0.0, 0.8333, 0.3441], ["H", 0.0, 0.3333, 0.3441], ["Si", 0.0027, 0.5062, 0.9977], ["Si", 0.1653, 0.8405, 0.9972], ["Si", 0.0013, 0.0098, 0.0003], ["Si", 0.167, 0.3348, 0.003], ["Si", 0.34, 0.6686, 0.997], ["Si", 0.3345, 0.1647, 0.9984], ["Si", 0.4979, 0.4961, 0.0018], ["Si", 0.6679, 0.8394, 0.9997], ["Si", 0.4926, 0.9958, 0.9988], ["Si", 0.667, 0.3369, 0.0007], ["Si", 0.829, 0.6674, 0.9988], ["Si", 0.8327, 0.1687, 0.004], ["C", 0.171, 0.6713, 0.0116], ["C", 0.3314, 0.0002, 0.0141], ["C", 0.1699, 0.169, 0.0145], ["C", 0.3346, 0.5027, 0.0144], ["C", 0.4999, 0.8341, 0.0133], ["C", 0.4993, 0.332, 0.0145], ["C", 0.6646, 0.668, 0.0133], ["C", 0.8331, 0.0027, 0.015], ["C", 0.6635, 0.1662, 0.013], ["C", 0.8353, 0.5042, 0.0132], ["C", 0.9956, 0.8357, 0.0124], ["C", 0.9992, 0.3373, 0.0141], ["Si", 0.1681, 0.6682, 0.054], ["Si", 0.3326, 0.9995, 0.055], ["Si", 0.1679, 0.1664, 0.0556], ["Si", 0.3339, 0.5013, 0.0557], ["Si", 0.4989, 0.8329, 0.0549], ["Si", 0.4994, 0.3326, 0.0557], ["Si", 0.6665, 0.6669, 0.0553], ["Si", 0.8332, 0.0, 0.0562], ["Si", 0.6655, 0.1661, 0.0555], ["Si", 0.8344, 0.5017, 0.055], ["Si", 0.9995, 0.8334, 0.0546], ["Si", 0.9997, 0.3344, 0.0559], ["C", 0.1667, 0.5, 0.0692], ["C", 0.3333, 0.8333, 0.0692], ["C", 0.1667, 1.0, 0.0692], ["C", 0.3333, 0.3333, 0.0692], ["C", 0.5, 0.6667, 0.0692], ["C", 0.5, 0.1667, 0.0692], ["C", 0.6667, 0.5, 0.0692], ["C", 0.8333, 0.8333, 0.0692], ["C", 0.6667, 1.0, 0.0692], ["C", 0.8333, 0.3333, 0.0692], ["C", 0.0, 0.6667, 0.0692], ["C", 0.0, 0.1667, 0.0692], ["Si", 0.1667, 0.5, 0.1109], ["Si", 0.3333, 0.8333, 0.1109], ["Si", 0.1667, 1.0, 0.1109], ["Si", 0.3333, 0.3333, 0.1109], ["Si", 0.5, 0.6667, 0.1109], ["Si", 0.5, 0.1667, 0.1109], ["Si", 0.6667, 0.5, 0.1109], ["Si", 0.8333, 0.8333, 0.1109], ["Si", 0.6667, 1.0, 0.1109], ["Si", 0.8333, 0.3333, 0.1109], ["Si", 0.0, 0.6667, 0.1109], ["Si", 0.0, 0.1667, 0.1109], ["C", 0.1667, 0.6667, 0.1247], ["C", 0.3333, 0.0, 0.1247], ["C", 0.1667, 0.1667, 0.1247], ["C", 0.3333, 0.5, 0.1247], ["C", 0.5, 0.8333, 0.1247], ["C", 0.5, 0.3333, 0.1247], ["C", 0.6667, 0.6667, 0.1247], ["C", 0.8333, 0.0, 0.1247], ["C", 0.6667, 0.1667, 0.1247], ["C", 0.8333, 0.5, 0.1247], ["C", 0.0, 0.8333, 0.1247], ["C", 0.0, 0.3333, 0.1247], ["Si", 0.1667, 0.6667, 0.1663], ["Si", 0.3333, 0.0, 0.1663], ["Si", 0.1667, 0.1667, 0.1663], ["Si", 0.3333, 0.5, 0.1663], ["Si", 0.5, 0.8333, 0.1663], ["Si", 0.5, 0.3333, 0.1663], ["Si", 0.6667, 0.6667, 0.1663], ["Si", 0.8333, 0.0, 0.1663], ["Si", 0.6667, 0.1667, 0.1663], ["Si", 0.8333, 0.5, 0.1663], ["Si", 0.0, 0.8333, 0.1663], ["Si", 0.0, 0.3333, 0.1663], ["C", 1.0, 0.5, 0.18], ["C", 0.1667, 0.8333, 0.18], ["C", 0.0, 0.0, 0.18], ["C", 0.1667, 0.3333, 0.18], ["C", 0.3333, 0.6667, 0.18], ["C", 0.3333, 0.1667, 0.18], ["C", 0.5, 0.5, 0.18], ["C", 0.6667, 0.8333, 0.18], ["C", 0.5, 1.0, 0.18], ["C", 0.6667, 0.3333, 0.18], ["C", 0.8333, 0.6667, 0.18], ["C", 0.8333, 0.1667, 0.18], ["Si", 1.0, 0.5, 0.2217], ["Si", 0.1667, 0.8333, 0.2217], ["Si", 0.0, 0.0, 0.2217], ["Si", 0.1667, 0.3333, 0.2217], ["Si", 0.3333, 0.6667, 0.2217], ["Si", 0.3333, 0.1667, 0.2217], ["Si", 0.5, 0.5, 0.2217], ["Si", 0.6667, 0.8333, 0.2217], ["Si", 0.5, 1.0, 0.2217], ["Si", 0.6667, 0.3333, 0.2217], ["Si", 0.8333, 0.6667, 0.2217], ["Si", 0.8333, 0.1667, 0.2217], ["C", 0.1667, 0.6667, 0.2356], ["C", 0.3333, 0.0, 0.2356], ["C", 0.1667, 0.1667, 0.2356], ["C", 0.3333, 0.5, 0.2356], ["C", 0.5, 0.8333, 0.2356], ["C", 0.5, 0.3333, 0.2356], ["C", 0.6667, 0.6667, 0.2356], ["C", 0.8333, 0.0, 0.2356], ["C", 0.6667, 0.1667, 0.2356], ["C", 0.8333, 0.5, 0.2356], ["C", 0.0, 0.8333, 0.2356], ["C", 0.0, 0.3333, 0.2356], ["H", 0.1667, 0.6667, 0.2592], ["H", 0.3333, 0.0, 0.2592], ["H", 0.1667, 0.1667, 0.2592], ["H", 0.3333, 0.5, 0.2592], ["H", 0.5, 0.8333, 0.2592], ["H", 0.5, 0.3333, 0.2592], ["H", 0.6667, 0.6667, 0.2592], ["H", 0.8333, 0.0, 0.2592], ["H", 0.6667, 0.1667, 0.2592], ["H", 0.8333, 0.5, 0.2592], ["H", 0.0, 0.8333, 0.2592], ["H", 0.0, 0.3333, 0.2592], ["Al", 0.8141, 0.8591, 0.7478], ["O", 0.977, 0.3134, 0.7343], ["Ho", 0.7303, 0.5931, 0.8132], ["Ho", 0.5218, 0.9471, 0.7382], ["O", 0.5029, 0.1416, 0.9158], ["O", 0.2787, 0.8957, 0.7191], ["Al", 0.8282, 0.4946, 0.6546], ["Al", 0.6592, 0.2736, 0.9315], ["Al", 0.1541, 0.4948, 0.6608], ["O", 0.9592, 0.4618, 0.8472], ["O", 0.4006, 0.2972, 0.8619], ["O", 0.4778, 0.9847, 0.9633], ["O", 0.4892, 0.0075, 0.6388], ["N", 0.7782, 0.0151, 0.7518], ["Ho", 0.5334, 0.6746, 0.6794], ["O", 0.9963, 0.036, 0.9652], ["Ho", 0.3021, 0.3978, 0.8252], ["O", 0.1208, 0.2893, 0.8577], ["O", 0.4369, 0.2121, 0.694], ["O", 0.4878, 0.4796, 0.9648], ["O", 0.1571, 0.8418, 0.6404], ["O", 0.9971, 0.4956, 0.6414], ["O", 0.311, 0.635, 0.6419], ["O", 0.356, 0.5498, 0.8608], ["O", 0.3809, 0.4918, 0.7069], ["O", 0.7796, 0.1257, 0.8476], ["Ho", 0.7137, 0.9224, 0.8065], ["O", 0.7584, 0.4937, 0.7475], ["Al", 0.1513, 0.8438, 0.879], ["O", 0.1438, 0.0362, 0.6903], ["O", 0.0043, 0.0332, 0.6385], ["Ho", 0.925, 0.8607, 0.6737], ["O", 0.5509, 0.8685, 0.9039], ["Ho", 0.5822, 0.0622, 0.8765], ["O", 0.9632, 0.0355, 0.8095], ["Ho", 0.18, 0.6842, 0.9343], ["Al", 0.3557, 0.0207, 0.9405], ["O", 0.6872, 0.3401, 0.6385], ["Al", 0.8177, 0.6192, 0.7173], ["O", 0.1318, 0.9804, 0.8607], ["Ho", 0.4967, 0.2214, 0.7979], ["O", 0.7278, 0.3693, 0.8073], ["O", 0.2603, 0.158, 0.8113], ["Al", 0.8458, 0.1394, 0.7204], ["N", 0.162, 0.8585, 0.9601], ["Al", 0.2093, 0.4344, 0.8831], ["O", 0.7755, 0.48, 0.6905], ["O", 0.9983, 0.716, 0.9003], ["O", 0.4863, 0.4949, 0.6426], ["Al", 0.8184, 0.2962, 0.8311], ["N", 0.3619, 0.6573, 0.958], ["O", 0.1701, 0.5721, 0.697], ["Al", 0.0843, 0.614, 0.8282], ["Al", 0.3272, 0.4696, 0.9472], ["Al", 0.3673, 0.8795, 0.8287], ["N", 0.0292, 0.9627, 0.7533], ["Al", 0.1435, 0.702, 0.7158], ["O", 0.1911, 0.5666, 0.8063], ["Ho", 0.9532, 0.0584, 0.8587], ["O", 0.0101, 0.5102, 0.9623], ["O", 0.8125, 0.2644, 0.92], ["N", 0.7128, 0.74, 0.7797], ["O", 0.6491, 0.5546, 0.8584], ["O", 0.4304, 0.7351, 0.7617], ["Al", 0.0006, 0.1808, 0.6588], ["Al", 0.5803, 0.3854, 0.8746], ["Al", 0.1227, 0.9338, 0.723], ["O", 0.769, 0.8366, 0.8448], ["O", 0.8064, 0.662, 0.9617], ["Ho", 0.0232, 0.1872, 0.7727], ["O", 0.2767, 0.9015, 0.9077], ["Ho", 0.6646, 0.0244, 0.6656], ["O", 0.6762, 0.8374, 0.6418], ["O", 0.2879, 0.857, 0.793], ["O", 0.1176, 0.3251, 0.6851], ["Ho", 0.6232, 0.2943, 0.7192], ["O", 0.6937, 0.1465, 0.7063], ["N", 0.0041, 0.7467, 0.7068], ["O", 0.6644, 0.4357, 0.9132], ["O", 0.9754, 0.665, 0.8061], ["O", 0.8411, 0.659, 0.6403], ["N", 0.4338, 0.0644, 0.84], ["Ho", 0.9723, 0.8657, 0.9346], ["O", 0.1243, 0.6263, 0.7511], ["Ho", 0.5742, 0.7179, 0.8711], ["O", 0.5113, 0.8479, 0.8356], ["Ho", 0.8948, 0.4709, 0.8916], ["O", 0.6659, 0.3482, 0.9655], ["Al", 0.1753, 0.4255, 0.7211], ["O", 0.5117, 0.8549, 0.6942], ["O", 0.5894, 0.6529, 0.9204], ["Ho", 0.3194, 0.9968, 0.6705], ["Ho", 0.9179, 0.453, 0.7718], ["O", 0.6789, 0.8572, 0.9644], ["O", 0.1526, 0.3352, 0.6365], ["O", 0.8549, 0.1802, 0.6379], ["O", 0.2348, 0.3962, 0.7569], ["Al", 0.3032, 0.1214, 0.8481], ["Al", 0.2636, 0.6927, 0.7774], ["O", 0.3421, 0.157, 0.963], ["Ho", 0.0805, 0.9174, 0.7977], ["O", 0.1713, 0.3433, 0.9674], ["Al", 0.5449, 0.7828, 0.9372], ["O", 0.4963, 0.4412, 0.7955], ["O", 0.2011, 0.7631, 0.8504], ["O", 0.9136, 0.2817, 0.7981], ["O", 0.3246, 0.1638, 0.6382], ["O", 0.6917, 0.3089, 0.8665], ["O", 0.5316, 0.1452, 0.757], ["N", 0.7266, 0.7301, 0.7128], ["O", 0.9533, 0.0311, 0.9075], ["Al", 0.6441, 0.5463, 0.9403], ["O", 0.2488, 0.3715, 0.9155], ["Ho", 0.3277, 0.3076, 0.6736], ["Ho", 0.5002, 0.5728, 0.7556], ["Ho", 0.9944, 0.215, 0.9336], ["O", 0.1101, 0.5056, 0.9011], ["O", 0.8809, 0.0638, 0.6874]]}, "structure_after_r2scan": {"lattice_angstrom": [[9.228, 5.328, 0.0], [-9.228, 5.328, 0.0], [0.0, 0.0, 45.423]], "sites_fractional": [["Si", 0.0016, 0.4997, 0.6028], ["Si", 0.1639, 0.8351, 0.6051], ["Si", 0.002, 0.0062, 0.6028], ["Si", 0.167, 0.334, 0.6005], ["Si", 0.3303, 0.6618, 0.6049], ["Si", 0.3335, 0.1658, 0.6034], ["Si", 0.4972, 0.4959, 0.6062], ["Si", 0.669, 0.8313, 0.6046], ["Si", 0.4972, 0.9987, 0.6031], ["Si", 0.667, 0.3312, 0.6031], ["Si", 0.8339, 0.6655, 0.6037], ["Si", 0.8362, 0.1687, 0.6023], ["C", 0.1667, 0.6682, 0.5906], ["C", 0.3314, 0.9984, 0.5895], ["C", 0.1685, 0.1681, 0.5886], ["C", 0.3351, 0.5, 0.5895], ["C", 0.4994, 0.8303, 0.5913], ["C", 0.5006, 0.3331, 0.5902], ["C", 0.6655, 0.6633, 0.5911], ["C", 0.8326, 0.9997, 0.5894], ["C", 0.6666, 0.1646, 0.5896], ["C", 0.8353, 0.5003, 0.5895], ["C", 0.9981, 0.8351, 0.5904], ["C", 0.0002, 0.3348, 0.5883], ["Si", 0.1668, 0.6672, 0.5485], ["Si", 0.3327, 0.9994, 0.5482], ["Si", 0.1672, 0.1667, 0.5475], ["Si", 0.3344, 0.5003, 0.5481], ["Si", 0.4996, 0.8323, 0.5487], ["Si", 0.4999, 0.3336, 0.5485], ["Si", 0.6661, 0.6656, 0.5487], ["Si", 0.8327, 0.9994, 0.548], ["Si", 0.6664, 0.166, 0.548], ["Si", 0.834, 0.5003, 0.5479], ["Si", 0.9995, 0.8337, 0.5484], ["Si", 0.9997, 0.3338, 0.5473], ["C", 0.1667, 0.5, 0.5341], ["C", 0.3333, 0.8333, 0.5341], ["C", 0.1667, 1.0, 0.5341], ["C", 0.3333, 0.3333, 0.5341], ["C", 0.5, 0.6667, 0.5341], ["C", 0.5, 0.1667, 0.5341], ["C", 0.6667, 0.5, 0.5341], ["C", 0.8333, 0.8333, 0.5341], ["C", 0.6667, 1.0, 0.5341], ["C", 0.8333, 0.3333, 0.5341], ["C", 0.0, 0.6667, 0.5341], ["C", 0.0, 0.1667, 0.5341], ["Si", 0.1667, 0.5, 0.4924], ["Si", 0.3333, 0.8333, 0.4924], ["Si", 0.1667, 1.0, 0.4924], ["Si", 0.3333, 0.3333, 0.4924], ["Si", 0.5, 0.6667, 0.4924], ["Si", 0.5, 0.1667, 0.4924], ["Si", 0.6667, 0.5, 0.4924], ["Si", 0.8333, 0.8333, 0.4924], ["Si", 0.6667, 1.0, 0.4924], ["Si", 0.8333, 0.3333, 0.4924], ["Si", 0.0, 0.6667, 0.4924], ["Si", 0.0, 0.1667, 0.4924], ["C", 0.1667, 0.6667, 0.4786], ["C", 0.3333, 0.0, 0.4786], ["C", 0.1667, 0.1667, 0.4786], ["C", 0.3333, 0.5, 0.4786], ["C", 0.5, 0.8333, 0.4786], ["C", 0.5, 0.3333, 0.4786], ["C", 0.6667, 0.6667, 0.4786], ["C", 0.8333, 0.0, 0.4786], ["C", 0.6667, 0.1667, 0.4786], ["C", 0.8333, 0.5, 0.4786], ["C", 0.0, 0.8333, 0.4786], ["C", 0.0, 0.3333, 0.4786], ["Si", 0.1667, 0.6667, 0.437], ["Si", 0.3333, 0.0, 0.437], ["Si", 0.1667, 0.1667, 0.437], ["Si", 0.3333, 0.5, 0.437], ["Si", 0.5, 0.8333, 0.437], ["Si", 0.5, 0.3333, 0.437], ["Si", 0.6667, 0.6667, 0.437], ["Si", 0.8333, 0.0, 0.437], ["Si", 0.6667, 0.1667, 0.437], ["Si", 0.8333, 0.5, 0.437], ["Si", 0.0, 0.8333, 0.437], ["Si", 0.0, 0.3333, 0.437], ["C", 1.0, 0.5, 0.4233], ["C", 0.1667, 0.8333, 0.4233], ["C", 0.0, 0.0, 0.4233], ["C", 0.1667, 0.3333, 0.4233], ["C", 0.3333, 0.6667, 0.4233], ["C", 0.3333, 0.1667, 0.4233], ["C", 0.5, 0.5, 0.4233], ["C", 0.6667, 0.8333, 0.4233], ["C", 0.5, 1.0, 0.4233], ["C", 0.6667, 0.3333, 0.4233], ["C", 0.8333, 0.6667, 0.4233], ["C", 0.8333, 0.1667, 0.4233], ["Si", 1.0, 0.5, 0.3816], ["Si", 0.1667, 0.8333, 0.3816], ["Si", 0.0, 0.0, 0.3816], ["Si", 0.1667, 0.3333, 0.3816], ["Si", 0.3333, 0.6667, 0.3816], ["Si", 0.3333, 0.1667, 0.3816], ["Si", 0.5, 0.5, 0.3816], ["Si", 0.6667, 0.8333, 0.3816], ["Si", 0.5, 1.0, 0.3816], ["Si", 0.6667, 0.3333, 0.3816], ["Si", 0.8333, 0.6667, 0.3816], ["Si", 0.8333, 0.1667, 0.3816], ["C", 0.1667, 0.6667, 0.3677], ["C", 0.3333, 0.0, 0.3677], ["C", 0.1667, 0.1667, 0.3677], ["C", 0.3333, 0.5, 0.3677], ["C", 0.5, 0.8333, 0.3677], ["C", 0.5, 0.3333, 0.3677], ["C", 0.6667, 0.6667, 0.3677], ["C", 0.8333, 0.0, 0.3677], ["C", 0.6667, 0.1667, 0.3677], ["C", 0.8333, 0.5, 0.3677], ["C", 0.0, 0.8333, 0.3677], ["C", 0.0, 0.3333, 0.3677], ["H", 0.1667, 0.6667, 0.3441], ["H", 0.3333, 0.0, 0.3441], ["H", 0.1667, 0.1667, 0.3441], ["H", 0.3333, 0.5, 0.3441], ["H", 0.5, 0.8333, 0.3441], ["H", 0.5, 0.3333, 0.3441], ["H", 0.6667, 0.6667, 0.3441], ["H", 0.8333, 0.0, 0.3441], ["H", 0.6667, 0.1667, 0.3441], ["H", 0.8333, 0.5, 0.3441], ["H", 0.0, 0.8333, 0.3441], ["H", 0.0, 0.3333, 0.3441], ["Si", 0.0013, 0.5055, 0.9977], ["Si", 0.1663, 0.838, 0.9969], ["Si", 0.0019, 0.0074, 0.9996], ["Si", 0.167, 0.3319, 0.0022], ["Si", 0.3408, 0.6657, 0.9965], ["Si", 0.3348, 0.1623, 0.998], ["Si", 0.498, 0.494, 0.0018], ["Si", 0.6663, 0.8359, 0.9994], ["Si", 0.493, 0.9941, 0.999], ["Si", 0.6668, 0.3372, 0.0006], ["Si", 0.829, 0.6658, 0.9987], ["Si", 0.8315, 0.1665, 0.008], ["C", 0.1711, 0.669, 0.0113], ["C", 0.3318, 0.9985, 0.0141], ["C", 0.1695, 0.167, 0.014], ["C", 0.3339, 0.4997, 0.0141], ["C", 0.5001, 0.8325, 0.0132], ["C", 0.4991, 0.3301, 0.0145], ["C", 0.6644, 0.6663, 0.0132], ["C", 0.8329, 0.0002, 0.0146], ["C", 0.6633, 0.1658, 0.0128], ["C", 0.8348, 0.5027, 0.0133], ["C", 0.9963, 0.8343, 0.012], ["C", 0.9989, 0.3354, 0.0135], ["Si", 0.1684, 0.6681, 0.0538], ["Si", 0.3323, 0.9989, 0.0549], ["Si", 0.1682, 0.1661, 0.0553], ["Si", 0.3339, 0.5006, 0.0555], ["Si", 0.4984, 0.832, 0.0548], ["Si", 0.4993, 0.3323, 0.0555], ["Si", 0.6661, 0.6664, 0.0551], ["Si", 0.8331, 0.9992, 0.0564], ["Si", 0.665, 0.1661, 0.0559], ["Si", 0.8341, 0.5017, 0.055], ["Si", 0.9997, 0.8333, 0.0544], ["Si", 0.0001, 0.3344, 0.0561], ["C", 0.1667, 0.5, 0.0692], ["C", 0.3333, 0.8333, 0.0692], ["C", 0.1667, 1.0, 0.0692], ["C", 0.3333, 0.3333, 0.0692], ["C", 0.5, 0.6667, 0.0692], ["C", 0.5, 0.1667, 0.0692], ["C", 0.6667, 0.5, 0.0692], ["C", 0.8333, 0.8333, 0.0692], ["C", 0.6667, 1.0, 0.0692], ["C", 0.8333, 0.3333, 0.0692], ["C", 0.0, 0.6667, 0.0692], ["C", 0.0, 0.1667, 0.0692], ["Si", 0.1667, 0.5, 0.1109], ["Si", 0.3333, 0.8333, 0.1109], ["Si", 0.1667, 1.0, 0.1109], ["Si", 0.3333, 0.3333, 0.1109], ["Si", 0.5, 0.6667, 0.1109], ["Si", 0.5, 0.1667, 0.1109], ["Si", 0.6667, 0.5, 0.1109], ["Si", 0.8333, 0.8333, 0.1109], ["Si", 0.6667, 1.0, 0.1109], ["Si", 0.8333, 0.3333, 0.1109], ["Si", 0.0, 0.6667, 0.1109], ["Si", 0.0, 0.1667, 0.1109], ["C", 0.1667, 0.6667, 0.1247], ["C", 0.3333, 0.0, 0.1247], ["C", 0.1667, 0.1667, 0.1247], ["C", 0.3333, 0.5, 0.1247], ["C", 0.5, 0.8333, 0.1247], ["C", 0.5, 0.3333, 0.1247], ["C", 0.6667, 0.6667, 0.1247], ["C", 0.8333, 0.0, 0.1247], ["C", 0.6667, 0.1667, 0.1247], ["C", 0.8333, 0.5, 0.1247], ["C", 0.0, 0.8333, 0.1247], ["C", 0.0, 0.3333, 0.1247], ["Si", 0.1667, 0.6667, 0.1663], ["Si", 0.3333, 0.0, 0.1663], ["Si", 0.1667, 0.1667, 0.1663], ["Si", 0.3333, 0.5, 0.1663], ["Si", 0.5, 0.8333, 0.1663], ["Si", 0.5, 0.3333, 0.1663], ["Si", 0.6667, 0.6667, 0.1663], ["Si", 0.8333, 0.0, 0.1663], ["Si", 0.6667, 0.1667, 0.1663], ["Si", 0.8333, 0.5, 0.1663], ["Si", 0.0, 0.8333, 0.1663], ["Si", 0.0, 0.3333, 0.1663], ["C", 1.0, 0.5, 0.18], ["C", 0.1667, 0.8333, 0.18], ["C", 0.0, 0.0, 0.18], ["C", 0.1667, 0.3333, 0.18], ["C", 0.3333, 0.6667, 0.18], ["C", 0.3333, 0.1667, 0.18], ["C", 0.5, 0.5, 0.18], ["C", 0.6667, 0.8333, 0.18], ["C", 0.5, 1.0, 0.18], ["C", 0.6667, 0.3333, 0.18], ["C", 0.8333, 0.6667, 0.18], ["C", 0.8333, 0.1667, 0.18], ["Si", 1.0, 0.5, 0.2217], ["Si", 0.1667, 0.8333, 0.2217], ["Si", 0.0, 0.0, 0.2217], ["Si", 0.1667, 0.3333, 0.2217], ["Si", 0.3333, 0.6667, 0.2217], ["Si", 0.3333, 0.1667, 0.2217], ["Si", 0.5, 0.5, 0.2217], ["Si", 0.6667, 0.8333, 0.2217], ["Si", 0.5, 1.0, 0.2217], ["Si", 0.6667, 0.3333, 0.2217], ["Si", 0.8333, 0.6667, 0.2217], ["Si", 0.8333, 0.1667, 0.2217], ["C", 0.1667, 0.6667, 0.2356], ["C", 0.3333, 0.0, 0.2356], ["C", 0.1667, 0.1667, 0.2356], ["C", 0.3333, 0.5, 0.2356], ["C", 0.5, 0.8333, 0.2356], ["C", 0.5, 0.3333, 0.2356], ["C", 0.6667, 0.6667, 0.2356], ["C", 0.8333, 0.0, 0.2356], ["C", 0.6667, 0.1667, 0.2356], ["C", 0.8333, 0.5, 0.2356], ["C", 0.0, 0.8333, 0.2356], ["C", 0.0, 0.3333, 0.2356], ["H", 0.1667, 0.6667, 0.2592], ["H", 0.3333, 0.0, 0.2592], ["H", 0.1667, 0.1667, 0.2592], ["H", 0.3333, 0.5, 0.2592], ["H", 0.5, 0.8333, 0.2592], ["H", 0.5, 0.3333, 0.2592], ["H", 0.6667, 0.6667, 0.2592], ["H", 0.8333, 0.0, 0.2592], ["H", 0.6667, 0.1667, 0.2592], ["H", 0.8333, 0.5, 0.2592], ["H", 0.0, 0.8333, 0.2592], ["H", 0.0, 0.3333, 0.2592], ["Al", 0.823, 0.8437, 0.7469], ["O", 0.9567, 0.3, 0.7349], ["Ho", 0.7298, 0.5758, 0.811], ["Ho", 0.5223, 0.9292, 0.7376], ["O", 0.5058, 0.1341, 0.9157], ["O", 0.2958, 0.8876, 0.719], ["Al", 0.8316, 0.4893, 0.6546], ["Al", 0.6607, 0.2615, 0.9327], ["Al", 0.1617, 0.4908, 0.6592], ["O", 0.9639, 0.4458, 0.8487], ["O", 0.3968, 0.2552, 0.8673], ["O", 0.4846, 0.9898, 0.9635], ["O", 0.4947, 0.0011, 0.6393], ["N", 0.7874, 0.0, 0.7526], ["Ho", 0.5699, 0.6668, 0.68], ["O", 0.994, 0.0286, 0.9642], ["Ho", 0.35, 0.3754, 0.8333], ["O", 0.1324, 0.2707, 0.8592], ["O", 0.4516, 0.2023, 0.6934], ["O", 0.4888, 0.4748, 0.9649], ["O", 0.1549, 0.844, 0.6407], ["O", 0.9991, 0.4925, 0.641], ["O", 0.3102, 0.6353, 0.6406], ["O", 0.3553, 0.5407, 0.8624], ["O", 0.4493, 0.482, 0.7078], ["O", 0.7901, 0.1138, 0.851], ["Ho", 0.72, 0.8974, 0.8048], ["O", 0.7795, 0.4877, 0.7479], ["Al", 0.1547, 0.8211, 0.8791], ["O", 0.1577, 0.0329, 0.6916], ["O", 0.0082, 0.0315, 0.6389], ["Ho", 0.948, 0.8566, 0.673], ["O", 0.5578, 0.8568, 0.903], ["Ho", 0.5905, 0.0526, 0.8779], ["O", 0.9688, 0.0193, 0.8094], ["Ho", 0.1775, 0.6726, 0.9345], ["Al", 0.356, 0.0131, 0.9405], ["O", 0.6876, 0.3397, 0.6383], ["Al", 0.8374, 0.6122, 0.7172], ["O", 0.1325, 0.9519, 0.8597], ["Ho", 0.5054, 0.201, 0.7977], ["O", 0.7332, 0.3518, 0.8082], ["O", 0.2741, 0.1391, 0.8137], ["Al", 0.8396, 0.1208, 0.721], ["N", 0.1665, 0.8536, 0.9596], ["Al", 0.21, 0.4196, 0.8833], ["O", 0.7886, 0.4693, 0.691], ["O", 0.0038, 0.694, 0.9011], ["O", 0.4861, 0.4898, 0.6425], ["Al", 0.8252, 0.2788, 0.832], ["N", 0.3643, 0.652, 0.9575], ["O", 0.179, 0.563, 0.6956], ["Al", 0.0807, 0.599, 0.8287], ["Al", 0.329, 0.4629, 0.947], ["Al", 0.3749, 0.8564, 0.8286], ["N", 0.0393, 0.9478, 0.7544], ["Al", 0.1594, 0.6968, 0.7144], ["O", 0.1608, 0.5433, 0.8024], ["Ho", 0.9591, 0.0426, 0.8576], ["O", 0.0065, 0.5099, 0.9624], ["O", 0.8147, 0.2488, 0.9229], ["N", 0.7125, 0.7189, 0.7783], ["O", 0.6006, 0.5098, 0.8534], ["O", 0.4289, 0.717, 0.7614], ["Al", 0.0037, 0.1768, 0.6595], ["Al", 0.5807, 0.3646, 0.8759], ["Al", 0.1347, 0.9252, 0.7237], ["O", 0.7742, 0.8105, 0.844], ["O", 0.8086, 0.659, 0.9617], ["Ho", 0.0242, 0.17, 0.7729], ["O", 0.2805, 0.8889, 0.9079], ["Ho", 0.6659, 0.0067, 0.6659], ["O", 0.6797, 0.8323, 0.641], ["O", 0.2894, 0.8383, 0.7935], ["O", 0.1273, 0.3187, 0.6866], ["Ho", 0.6332, 0.2857, 0.7199], ["O", 0.6854, 0.1235, 0.707], ["N", 0.023, 0.7413, 0.7056], ["O", 0.6712, 0.4279, 0.9127], ["O", 0.9729, 0.6557, 0.8083], ["O", 0.8414, 0.6536, 0.6406], ["N", 0.446, 0.0411, 0.8406], ["Ho", 0.9773, 0.8562, 0.9344], ["O", 0.129, 0.6024, 0.748], ["Ho", 0.5767, 0.7068, 0.8699], ["O", 0.5174, 0.8198, 0.8331], ["Ho", 0.8972, 0.4507, 0.8929], ["O", 0.6653, 0.3496, 0.9651], ["Al", 0.1401, 0.4121, 0.7217], ["O", 0.5277, 0.8332, 0.6953], ["O", 0.5962, 0.6423, 0.9199], ["Ho", 0.3278, 0.9963, 0.6701], ["Ho", 0.9272, 0.4378, 0.7735], ["O", 0.6786, 0.8528, 0.9641], ["O", 0.1519, 0.3341, 0.6369], ["O", 0.8545, 0.1743, 0.6387], ["O", 0.2278, 0.3821, 0.7517], ["Al", 0.3094, 0.0883, 0.8493], ["Al", 0.2606, 0.6753, 0.7762], ["O", 0.3414, 0.152, 0.9627], ["Ho", 0.0863, 0.9035, 0.7987], ["O", 0.1683, 0.3403, 0.9666], ["Al", 0.5498, 0.7709, 0.9362], ["O", 0.4967, 0.4136, 0.7936], ["O", 0.2089, 0.7405, 0.8512], ["O", 0.9109, 0.2561, 0.7989], ["O", 0.3287, 0.1621, 0.639], ["O", 0.6975, 0.2967, 0.8674], ["O", 0.5394, 0.1313, 0.757], ["N", 0.7632, 0.7364, 0.7105], ["O", 0.966, 0.0179, 0.9064], ["Al", 0.647, 0.5336, 0.9407], ["O", 0.2598, 0.3603, 0.9155], ["Ho", 0.3405, 0.3039, 0.6761], ["Ho", 0.4854, 0.5448, 0.7551], ["Ho", 0.0112, 0.208, 0.9302], ["O", 0.1046, 0.4745, 0.9042], ["O", 0.8855, 0.0598, 0.6879]]}, "definitions": "The barrier for holes is the channel's valence edge less the insulator's, and that for electrons is the insulator's conduction edge less the channel's. By our own rule, the glass's valence edge passes over one filled level for every 20 anions, which in oxides usually puts it 0.2 to 0.7 eV under the highest, and with nitrogen can put it further. Its conduction edge passes over up to as many empty levels that are spread over fewer than ten atoms.", "run_times": ["r²SCAN and HSE06 on the channel's crystal in our DFT code (8 atoms): 8 s on 16 vCPUs (Intel Xeon).", "melt, quench and vibrations of the glass with PET-MAD, 6 runs (107 atoms): 2,493 to 2,924 s each on 4 vCPUs (AMD EPYC).", "r²SCAN relaxation of the glass in our DFT code, 6 runs (107 atoms): 210 to 555 s each on 16 vCPUs (Intel Xeon).", "levels of the glass in our DFT code, once with HSE06 and twice with dielectric-dependent PBE0, 6 runs (107 atoms): 309 to 579 s each on 16 vCPUs (Intel Xeon).", "melt and quench of the insulator on the channel with PET-MAD, 10 runs (286 atoms): 838 to 1,569 s each on 16 vCPUs (AMD EPYC, Intel Xeon).", "r²SCAN relaxation of the stack in our DFT code, 10 runs (382 atoms): 249 to 784 s each on 16 vCPUs (Intel Xeon)."]}